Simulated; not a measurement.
{"formula": "BaMnAlF7", "space_group": "C2/c", "property": "orbital make-up of the electronic states", "method": {"name": "r²SCAN+U (U = 1.7 eV on Mn), with Löwdin's projections of the states", "program": "our DFT code", "known_error": "In our tests on eleven compounds of Cr to Ni, VASP's U, which acts on other orbitals than our DFT code's, gave the d states 1 to 9 points more of the valence edge, in one made the lowest empty state another band's, and moved the d states' centre up by up to 0.4 eV and the anion's p down by up to 0.6 in the five where those were compared, while another choice of orbitals often changes a share by 10 to 60% of itself."}, "notes": ["Our DFT code projects the states on free atoms' orbitals, made orthogonal by Löwdin's method, and our own script averages over energy, so counts and shares are approximate.", "A shell's centre is the mean energy of the middle 80% of its filled states, over all its element's atoms, and its marks are the means around their 10% and 90% points. Its count includes its share of the bonds, so a formally empty shell has one too.", "What a shell has below the lowest energy that is counted, as in the 2s bands of N, O and F, is left out, so its count can be short.", "Energies are from the valence-band top, and states are counted down to −12 eV, or −17 for Ba 5p. A shell may have gaps between its marks, so its centre is a mean and needn't be a level. Weight in a distant band can pull a mark far out, and the centre too.", "The U lowers the filled states of the shell that it acts on and raises the empty ones, so these figures depend on its size.", "The shares of the highest filled and the lowest empty state are means over any states that are degenerate with them. Those within 0.3 eV can differ, since a flatter band nearby can outweigh that state.", "The empty d shell of Ba is projected on for the shares, and not for the counts.", "The d shell of Ba is wide enough to take in part of the neighbours' states, so its weight in the filled states can be too high.", "These states are calculated without spin–orbit coupling, which would split Ba 5p.", "The remaining notes are on the crystal's structure and ground state.", "In our tests on five chlorides and bromides, the gap in r²SCAN with a U was up to 1.5 eV too narrow. We have tested no fluoride, whose gap may be several eV too narrow.", "r²SCAN+U can choose the wrong magnetic order, or give one to a crystal that really has none."], "caution": "Some of these results are doubtful; see the notes after them.", "structure": {"cell": {"a": 13.701, "b": 5.21, "c": 14.49, "beta": 91.62}, "sites": [["Ba", "8f", 0.19, 0.462, 0.1211], ["Mn", "4a", 0, 0, 0], ["Mn", "4e", 0, 0.9524, 0.25], ["Al", "8f", 0.1193, 0.4926, 0.8751], ["F", "8f", 0.0023, 0.3987, 0.6571], ["F", "8f", 0.063, 0.0724, 0.1293], ["F", "8f", 0.0814, 0.3333, 0.4756], ["F", "8f", 0.1187, 0.2302, 0.302], ["F", "8f", 0.1274, 0.2058, 0.9507], ["F", "8f", 0.1619, 0.2906, 0.7814], ["F", "8f", 0.2435, 0.4475, 0.4116]], "relaxed_in": "r²SCAN+U (U = 1.7 eV on Mn)", "starting_structure": "a calculated one from the Materials Project"}, "values": {"filled_shells": {"Ba 5p": {"electrons_per_atom": 5.9, "centre_eV": -11.17, "lower_mark_eV": -11.3, "upper_mark_eV": -10.0}, "Mn 3d": {"electrons_per_atom": 5.1, "centre_eV": -1.93, "lower_mark_eV": -5.0, "upper_mark_eV": -0.4}, "Al 3p": {"electrons_per_atom": 0.5, "centre_eV": -5.81, "lower_mark_eV": -7.3, "upper_mark_eV": -4.5}, "F 2p": {"electrons_per_atom": 5.7, "centre_eV": -4.42, "lower_mark_eV": -6.2, "upper_mark_eV": -3.2}}, "shares_within_0.3_eV_of_the_valence_band_top_percent": {"Mn 3d": 70, "F 2p": 27, "the rest": 3}, "shares_within_0.3_eV_of_the_conduction_band_bottom_percent": {"Mn 3d": 27, "F 2p": 3, "Al 3p": 1, "Ba 5d": 1, "the rest": 69}, "shares_of_the_highest_filled_state_percent": {"Mn 3d": 70, "F 2p": 28, "the rest": 2}, "shares_of_the_lowest_empty_state_percent": {"F 2p": 2, "Mn 3d": 1, "the rest": 96}}, "ground_state": {"method": "r²SCAN+U", "program": "our DFT code", "energy_above_hull_meV_per_atom": 0, "magnetic_order": "ferrimagnetic"}, "notes_on_the_results": {"notes": ["The highest energy at which Ba 5p holds most of the states is −11.04 eV, and the next band begins 3.60 eV above that.", "The rest of the states lies in shells that aren't named, such as most elements' outer s, or in no orbital, as between the atoms. At the conduction-band bottom it is so large that the named shells are a poor description. Most metals' empty p shells aren't projected on, so their neighbours' counts and shares take in part of that weight.", "The remaining notes are on the crystal's structure and ground state.", "Its opposed Mn moments are equal, as in an antiferromagnet, and it counts as ferrimagnetic only because no symmetry relates their sites."]}, "run_times": {"this_property": ["Our DFT code, r²SCAN+U single point with density of states, 2 runs (40 atoms, 75 k-points, 576-point k-mesh for the density of states, spin-polarised): 5.0 to 5.4 min each on 16 vCPUs (AMD EPYC).", "Of these, the runs added for the analysis of the shells (methods run: r²SCAN+U) used 87 vCPU-minutes.", "Of these, the runs added for the analysis of the band edges (methods run: r²SCAN+U) used 80 vCPU-minutes.", "A calculation may also rest on runs that weren't added for it."]}}